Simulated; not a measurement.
{"formula": "Ni6GaTe2", "space_group": "I4mm", "property": "orbital make-up of the electronic states", "method": {"name": "r²SCAN, with Löwdin's projections of the states", "program": "our DFT code", "known_error": "In our tests on 61 crystals, our DFT code and VASP agreed within 0.05 eV on a centre and 1 point on a share nine times in ten, but another choice of orbitals often changes a share by 10 to 60% of itself, and typically moves a centre by 0.1 eV, or by 0.3 for an early metal's d and 0.7 for a metal's p."}, "notes": ["Our DFT code projects the states on free atoms' orbitals, made orthogonal by Löwdin's method, and our own script averages over energy, so counts and shares are approximate.", "A shell's centre is the mean energy of the middle 80% of its filled states, over all its element's atoms, and its marks are the means around their 10% and 90% points. Its count includes its share of the bonds, so a formally empty shell has one too.", "Energies are from the Fermi level, and states are counted down to −12 eV, or −17 for Ga 4s, Ga 4p, Te 5s and Te 5p. A shell may have gaps between its marks, so its centre is a mean and needn't be a level. Weight in a distant band can pull a mark far out, and the centre too.", "Densities of states are of both spins, and are converged to about 5%, except beside narrow peaks and in dips. Those at the Fermi level are averaged over about 0.1 eV, so beside a steep edge they take in its tail.", "The rest of the states lies in shells that aren't named, such as most elements' outer s, or in no orbital, as between the atoms. Most metals' empty p shells aren't projected on, so their neighbours' counts and shares take in part of that weight.", "These states are calculated without spin–orbit coupling, which would split Te 5p."], "values": {"filled_shells": {"Ni 3d": {"electrons_per_atom": 8.9, "centre_eV": -1.86, "lower_mark_eV": -3.7, "upper_mark_eV": -0.6}, "Ga 4s": {"electrons_per_atom": 1.3, "centre_eV": -7.7, "lower_mark_eV": -9.4, "upper_mark_eV": -3.4}, "Ga 4p": {"electrons_per_atom": 2.6, "centre_eV": -4.12, "lower_mark_eV": -6.9, "upper_mark_eV": -2.0}, "Te 5s": {"electrons_per_atom": 1.8, "centre_eV": -12.54, "lower_mark_eV": -13.7, "upper_mark_eV": -7.1}, "Te 5p": {"electrons_per_atom": 4.3, "centre_eV": -4.63, "lower_mark_eV": -6.9, "upper_mark_eV": -1.4}}, "states_at_the_fermi_level_per_eV_per_atom": 0.52, "mean_states_per_eV_per_atom_in_ranges_from_the_fermi_level": {"−1.5 to 0 eV": 1.78, "−0.3 to 0 eV": 0.86, "0 to 0.3 eV": 0.47, "0 to 1.5 eV": 0.45}, "shares_at_the_fermi_level_percent": {"Ni 3d": 74, "Te 5p": 17, "Ga 4p": 2, "Te 5s": 1, "Ga 4s": 1, "the rest": 6}, "states_at_the_fermi_level_per_eV_per_atom_of_its_element": {"Ni 3d": 0.58, "Ga 4s": 0.03, "Ga 4p": 0.095, "Te 5s": 0.019, "Te 5p": 0.41}}, "structure": {"cell": {"a": 3.729, "c": 18.628}, "sites": [["Ni", "2a", 0, 0, 0], ["Ni", "2a", 0, 0, 0.3094], ["Ni", "4b", 0, 0.5, 0.0874], ["Ni", "4b", 0, 0.5, 0.4122], ["Ga", "2a", 0, 0, 0.4995], ["Te", "2a", 0, 0, 0.1743], ["Te", "2a", 0, 0, 0.8182]], "relaxed_in": "r²SCAN", "starting_structure": "a calculated one, made by putting other elements into a structure from the Materials Project or the Crystallography Open Database and relaxing it with the learned potential PET-OMat"}, "ground_state": {"method": "r²SCAN", "program": "our DFT code", "energy_above_hull_meV_per_atom": 52, "magnetic_order": "none"}, "notes_on_the_results": {"notes": ["Within 1.5 eV of the Fermi level the density of states, per eV and atom and averaged over about 0.1 eV, is highest (2.53) at −1.45 eV. Within 1.5 eV of the Fermi level it is lowest (0.33) at the upper end of that range."]}, "run_times": {"this_property": ["Our DFT code, r²SCAN single point with density of states (9 atoms, 10×10×10 k-mesh, 18×18×18 k-mesh for the density of states): 52 s on 16 vCPUs (AMD EPYC)."]}}